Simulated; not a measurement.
{"formula": "NaZnUN3", "space_group": "P2_1/m", "property": "relaxed structure and formation energy", "method": {"name": "r²SCAN", "program": "dft", "known_error": "On compounds of Pa to Cm in our tests, with or without rVV10, it missed over 50 measured formation enthalpies by 0.07 to 0.08 eV per atom and 147 volumes by 2.2% on average. Its competing phases and elements may have used any of our builds. Put on one zero, their energies agreed within 0.13 meV per atom in nine of ten, but about one magnetic run in fifty ended in another state."}, "notes": ["A learned potential took the relaxation's first steps, and DFT finished it. No distortion of lower symmetry was looked for, except any that an order of spins or orbitals brings, so the crystal may be unstable against one.", "The values with spin–orbit coupling rest on a further run, with no atom moved. All the others leave it out. With Pa to Cm we haven't tested the coupling's effect on the formation energy against measurement, and it can differ much between functionals and between programs.", "The hull is built from a list of measured and predicted phases of these elements, in the same method. Most of those were relaxed by a learned potential and then loosely by DFT, which in a few left the potential's cell as it was.", "In our tests the cohesive energies of Th to Cm missed by up to 1 eV per atom.", "A label such as N1 counts that element's sites, in the structure's order.", "The formation energy is relative to bcc Na, hcp Zn, α-U and N₂ molecules.", "Our list of phases has no other structure of this formula, so none was compared.", "One of its competing phases is an azide, and r²SCAN makes azides too stable beside N₂. In our tests without dispersion, 11 metal azides all came out below their measured formation enthalpies (Gray and Waddington, 1956, Proc. R. Soc. Lond. A 235, 106), by 0.5 to 1.1 eV for each N₃ group. So an azide can seem stable though the real one would release energy by giving off N₂.", "In our tests against measurement, r²SCAN bound U₂N₃ too strongly, by 0.12 to 0.15 eV per atom, though it had UN's formation energy right.", "Uranium has no stable isotope, so this crystal is radioactive.", "The gap in r²SCAN is typically 20 to 30% too narrow, by our tests.", "With spin–orbit coupling a gap in r²SCAN is usually too narrow, so it needn't be nearer the real one than the gap without."], "values": {"formation_energy_eV_per_atom": -0.826, "energy_above_hull_meV_per_atom": 40, "cohesive_energy_eV_per_atom": 4.56, "band_gap_eV": 1.11, "gap_is_direct": false, "least_direct_gap_eV": 1.18, "density_g_per_cm3": 7.24, "volume_Å3_per_atom": 14.08, "magnetic_order": "none", "formation_energy_with_spin_orbit_eV_per_atom": -0.859, "band_gap_with_spin_orbit_eV": 1.01, "least_direct_gap_with_spin_orbit_eV": 1.06, "dimensions_of_bonding": 3, "is_polar": false, "nearest_neighbours_Å": {"Zn–N": 1.95, "U–N": 2.1, "Na–N": 2.44}, "neighbours": {"Na": "6 N at 2.44 to 2.81 Å [NaN₆ octahedron, uneven bonds, angles 76 to 105°]", "Zn": "4 N (1 at 1.95, 1 at 1.97 and 2 at 2.24 Å, the nearest two 164° apart), 2 Zn at 2.75 Å and 2 U at 2.99 Å", "U": "6 N at 2.10 to 2.29 Å, 2 Zn at 2.99 Å, 4 Na (2 at 3.44 and 2 at 3.45 Å) and 4 U (2 at 3.51 and 2 at 3.53 Å) [UN₆ octahedron, angles 75 to 109°]", "N1": "3 Zn (1 at 1.95 and 2 at 2.24 Å), 1 U at 2.10 Å and 2 Na at 2.51 Å", "N2": "1 Zn at 1.97 Å, 2 U at 2.17 Å and 1 Na at 2.44 Å", "N3": "3 U (1 at 2.21 and 2 at 2.29 Å) and 3 Na (1 at 2.64 and 2 at 2.81 Å)"}, "shortest_distances_of_other_pairs_Å": {"Na–Zn": 3.17, "Na–Na": 3.53}, "lowest_mixture_of_other_formulas": [{"formula": "NaUN2", "space_group": "R-3m", "share_of_atoms": 0.393, "formation_energy_eV_per_atom": -1.274, "structure_is_from": "Alexandria"}, {"formula": "NaN3", "space_group": "C2/m", "share_of_atoms": 0.222, "formation_energy_eV_per_atom": -0.13, "structure_is_from": "the Materials Project"}, {"formula": "UN2", "space_group": "Fm-3m", "share_of_atoms": 0.205, "formation_energy_eV_per_atom": -1.558, "structure_is_from": "the Materials Project"}, {"formula": "NaZn13", "space_group": "Fm-3c", "share_of_atoms": 0.179, "formation_energy_eV_per_atom": -0.091, "structure_is_from": "the Materials Project"}], "energy_above_that_mixture_meV_per_atom": 40}, "structure": {"cell": {"a": 5.914, "b": 3.532, "c": 8.237, "beta": 100.84}, "sites": [["Na", "2e", 0.1178, 0.25, 0.1816], ["Zn", "2e", 0.8199, 0.25, 0.4635], ["U", "2e", 0.3814, 0.25, 0.8198], ["N", "2e", 0.0567, 0.25, 0.6633], ["N", "2e", 0.5256, 0.25, 0.3057], ["N", "2e", 0.6881, 0.25, 0.0203]], "relaxed_in": "r²SCAN", "before_relaxation": {"source": "a calculated one from the Alexandria database", "space_group": "P2_1/m", "cell": {"a": 6.046, "b": 3.549, "c": 8.454, "beta": 102.52}, "sites": [["Na", "2e", 0.1225, 0.25, 0.1871], ["Zn", "2e", 0.8245, 0.25, 0.4586], ["U", "2e", 0.3784, 0.25, 0.8227], ["N", "2e", 0.0537, 0.25, 0.6643], ["N", "2e", 0.5309, 0.25, 0.2985], ["N", "2e", 0.6849, 0.25, 0.0222]]}}, "notes_on_the_results": {"notes": ["Through its 6 N, Na shares edges with 4 Na, 1 Zn and 5 U, and corners with 5 Zn and 3 U. Through its 4 N, Zn shares edges with 1 Na, 2 Zn and 2 U, and corners with 5 Na, 2 Zn (Zn–N–Zn 104°) and 1 U. Through its 6 N, U shares edges with 5 Na, 2 Zn and 4 U, and corners with 3 Na and 1 Zn.", "No moments survive from a start with parallel spins.", "The band gap is indirect, from Γ to a point near k = (0.42, 0, −0.14). The least direct gap lies at a point near k = (0.18, 0, −0.2). Here k is in the reciprocal axes of the conventional cell."]}, "run_times": {"relaxation_and_ground_state": ["The learned potential PET-OMat, first guess at the structure, which DFT may not use (12 atoms): 7 s on 4 vCPUs (Intel Xeon).", "r²SCAN single point, 3 runs (12 atoms): from 7 s (36 k-points) to 28 s (240 k-points) on 4 vCPUs (Intel Xeon), summing to 60 s.", "r²SCAN relaxation (12 atoms, 60 k-points, 9 steps): 69 s on 4 vCPUs (Intel Xeon).", "r²SCAN single point with band energies (12 atoms, 60 k-points, bands at 120 k-points): 6 s on 16 vCPUs (Intel Xeon).", "r²SCAN single point with band energies (12 atoms, 60 k-points, bands at 38 k-points): 9 s on 4 vCPUs (Intel Xeon).", "r²SCAN+SOC single point with band energies, 2 runs (12 atoms, 36 k-points): 6 s (with a search for the band edges over many further k-points) and 15 s (bands at 15 k-points) on 16 vCPUs (Intel Xeon).", "Together these used 17 vCPU-minutes."]}}